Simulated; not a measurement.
{"material": "amorphous Zn₃₉Sn₃₃Ge₂₈ oxide", "family": "amorphous oxide semiconductors", "design": {"base": "Sn", "second": "Ge", "second_percent": 28, "third": "Zn", "third_percent": 39, "fourth": null, "fourth_percent": 0}, "nominal_atomic_percent": {"Ge": 10.73, "O": 61.69, "Sn": 12.64, "Zn": 14.94}, "method": "One cell of this glass, which learned potentials quenched from the melt and DFT then relaxed. One cell's values scatter about the glass's. Springs kept the hot anions from pairing. So fast a quench leaves more disorder than a real glass has, and the composition may really crystallise or unmix. VASP then calculated the cells in r²SCAN+rVV10 at one k-point, without spin. A cell counts as relaxed if no force is over 0.15 eV/Å. A learned potential proposes how the ions follow a strain or a field, and directions in which it slides are pinned. That can leave one cell's modulus a fifth too high. The moduli are Voigt's averages, an upper bound. Neighbours are counted within 1.32 times the cation's usual distance to its three nearest anions, and their means are over the cations. The mean bond length averages each kind of bond's median. The formation energy is from the elements' crystals and molecules, whose runs had their own cutoff and k-meshes, with no correction. The electrons' responses are plain r²SCAN's. The spectrum is of independent electrons on a finer mesh, with the empty bands raised by HSE06's shift. Tauc's line is fitted where α is 30,000 to 200,000 per cm, and no gap is given where it ends well below the cells' lowest transitions. The index is at 633 nm, from ε∞ in a finite field, with that spectrum's dispersion.", "check_against_measurements": {"summary": "Against measurements on dense films and bulk glasses of oxides and oxynitrides, this method's mean error, and its root-mean-square error in a change, were: density 1% low and 5% (45 cases); Young's modulus 18% low and 21% (29 cases); index 1% high and 3% (34 cases); dielectric constant κ 3% low and 37% (76 cases); Tauc gap 13% low and 23% (31 cases, and 1 with no value). Over amorphous materials of all sorts, they were 1% high and 2% for 50 bond lengths, and 1% high and 13% for 53 coordination numbers. No formation energy or thermal conductivity was compared.", "properties": {"density": {"bar": "met", "least_change_taken_as_resolved": "12%"}, "Young's modulus": {"bar": "missed, with an error in a change of 21% (23% among films), against a bar of 11% and 64% for predicting no change", "least_change_taken_as_resolved": "26%"}, "refractive index": {"bar": "missed, with an error in a change of 4.1% among films, against a bar of 3.5% and 19% for predicting no change", "least_change_taken_as_resolved": "7%"}, "dielectric constant κ": {"bar": "missed, with an error in a change of 37% (45% among films), against a bar of 15% and 90% for predicting no change", "least_change_taken_as_resolved": "57%"}, "mean bond length": {"bar": "missed, with an error in a change of 2.7% among films, against a bar of 2% and 22% for predicting no change", "least_change_taken_as_resolved": "4%"}, "mean coordination number": {"bar": "missed, with an error in a change of 13% (15% among films), against a bar of 10% and 69% for predicting no change", "least_change_taken_as_resolved": "17%"}}}, "atoms_in_the_cell": {"Ge": 11, "O": 61, "Sn": 12, "Zn": 15}, "density_g_per_cm3": 5.828, "youngs_modulus_gpa": 111.657, "mean_coordination": 4.921, "mean_bond_length_angstrom": 1.977, "formation_energy_ev_per_atom": -1.713, "bulk_modulus_gpa": 104.864, "shear_modulus_gpa": 42.213, "failures": [], "structure_from_the_learned_potential": {"cubic_cell_side_angstrom": 10.611, "positions_angstrom": {"Ge": [[8.616, 1.168, 4.284], [6.967, 7.739, 7.517], [5.521, 9.757, 9.181], [3.945, 0.485, 3.434], [9.536, 3.148, 2.017], [10.297, 7.152, 0.469], [4.381, 6.433, 6.596], [4.479, 6.998, 10.395], [0.087, 0.087, 6.597], [1.563, 0.415, 9.266], [10.142, 9.247, 3.212]], "O": [[9.861, 3.384, 0.309], [6.15, 6.578, 0.047], [5.568, 0.586, 10.153], [7.039, 0.554, 5.068], [0.898, 6.856, 7.252], [7.121, 9.062, 8.741], [1.977, 3.858, 8.526], [1.314, 8.141, 0.365], [8.881, 4.511, 2.911], [9.621, 8.59, 1.63], [4.463, 2.372, 5.758], [2.026, 9.413, 8.596], [3.314, 7.813, 6.409], [7.065, 8.624, 6.05], [0.445, 2.619, 2.702], [8.142, 7.012, 3.489], [6.867, 1.512, 7.54], [3.392, 6.327, 9.273], [8.379, 2.69, 5.205], [9.655, 8.337, 9.717], [2.254, 3.832, 0.84], [8.723, 5.514, 5.386], [2.881, 1.875, 3.386], [2.528, 1.405, 10.378], [0.341, 6.1, 9.801], [1.024, 10.048, 2.818], [8.322, 1.106, 9.788], [8.31, 6.665, 7.867], [2.864, 0.995, 7.788], [5.031, 9.828, 7.536], [10.51, 7.989, 4.37], [0.256, 0.304, 10.579], [8.712, 10.108, 3.622], [1.438, 9.818, 5.909], [7.796, 3.841, 8.955], [1.814, 3.099, 5.953], [3.4, 5.003, 6.596], [10.09, 3.979, 7.631], [5.735, 8.44, 2.865], [5.566, 6.759, 7.847], [10.299, 0.993, 5.111], [6.04, 3.474, 3.932], [3.605, 6.998, 1.37], [2.776, 7.813, 3.693], [0.289, 1.11, 8.056], [8.629, 6.343, 0.698], [9.424, 9.618, 7.063], [8.398, 1.853, 2.547], [3.421, 5.054, 3.385], [7.304, 9.341, 0.847], [0.919, 5.538, 4.902], [3.588, 10.136, 1.964], [4.201, 10.18, 4.91], [5.37, 6.444, 5.074], [4.577, 8.789, 10.285], [5.538, 0.901, 2.778], [0.44, 6.268, 2.054], [6.568, 4.406, 6.344], [6.483, 3.293, 0.542], [4.755, 3.095, 8.819], [6.114, 5.802, 2.528]], "Sn": [[9.052, 10.007, 10.588], [2.259, 8.668, 1.966], [4.46, 6.768, 3.252], [8.332, 4.737, 7.215], [3.213, 9.844, 6.809], [3.34, 2.885, 7.335], [7.048, 5.255, 4.262], [9.953, 6.086, 3.793], [6.451, 2.438, 5.773], [7.269, 7.456, 1.717], [6.559, 2.225, 9.425], [1.154, 4.85, 6.821]], "Zn": [[6.185, 9.416, 4.516], [1.139, 2.205, 4.448], [1.713, 1.865, 1.438], [2.084, 5.26, 2.079], [9.622, 2.447, 9.108], [3.915, 3.494, 4.237], [1.803, 7.423, 9.084], [3.478, 3.262, 10.179], [7.591, 10.386, 6.97], [0.878, 4.348, 10.141], [5.57, 10.098, 1.378], [1.592, 7.547, 5.341], [7.435, 4.961, 10.578], [6.435, 2.542, 2.263], [9.948, 7.82, 7.876]]}}, "structure_relaxed_by_dft": {"cubic_cell_side_angstrom": 10.6, "positions_angstrom": {"Ge": [[8.596, 1.175, 4.267], [6.967, 7.732, 7.517], [5.516, 9.748, 9.179], [3.942, 0.481, 3.441], [9.521, 3.156, 2.005], [10.29, 7.152, 0.465], [4.381, 6.412, 6.6], [4.469, 6.981, 10.375], [0.094, 0.09, 6.584], [1.571, 0.406, 9.258], [10.137, 9.249, 3.208]], "O": [[9.862, 3.388, 0.298], [6.148, 6.581, 0.04], [5.567, 0.593, 10.15], [7.03, 0.558, 5.061], [0.897, 6.835, 7.224], [7.123, 9.059, 8.742], [1.959, 3.838, 8.52], [1.323, 8.14, 0.358], [8.861, 4.513, 2.916], [9.617, 8.587, 1.623], [4.45, 2.355, 5.757], [2.009, 9.386, 8.566], [3.316, 7.799, 6.408], [7.077, 8.608, 6.042], [0.438, 2.627, 2.703], [8.128, 7.024, 3.483], [6.855, 1.517, 7.534], [3.386, 6.301, 9.246], [8.365, 2.705, 5.191], [9.645, 8.332, 9.699], [2.274, 3.817, 0.867], [8.703, 5.526, 5.387], [2.87, 1.871, 3.384], [2.545, 1.378, 10.385], [0.342, 6.092, 9.785], [1.034, 10.057, 2.81], [8.313, 1.118, 9.776], [8.31, 6.656, 7.871], [2.873, 0.982, 7.792], [5.034, 9.807, 7.526], [10.503, 7.987, 4.367], [0.249, 0.312, 10.563], [8.694, 10.105, 3.597], [1.454, 9.83, 5.876], [7.781, 3.85, 8.949], [1.811, 3.073, 5.95], [3.394, 4.983, 6.591], [10.069, 3.958, 7.609], [5.722, 8.433, 2.859], [5.565, 6.747, 7.856], [10.273, 0.993, 5.1], [6.025, 3.476, 3.933], [3.603, 6.982, 1.368], [2.769, 7.809, 3.694], [0.3, 1.119, 8.041], [8.623, 6.338, 0.701], [9.42, 9.608, 7.057], [8.38, 1.857, 2.525], [3.413, 5.056, 3.407], [7.294, 9.333, 0.844], [0.906, 5.504, 4.881], [3.592, 10.124, 1.962], [4.209, 10.16, 4.914], [5.371, 6.435, 5.072], [4.556, 8.777, 10.268], [5.532, 0.916, 2.786], [0.434, 6.272, 2.056], [6.549, 4.403, 6.347], [6.463, 3.307, 0.54], [4.753, 3.093, 8.811], [6.104, 5.789, 2.52]], "Sn": [[9.034, 10.001, 10.567], [2.263, 8.659, 1.961], [4.455, 6.762, 3.25], [8.314, 4.736, 7.211], [3.218, 9.827, 6.798], [3.336, 2.877, 7.337], [7.039, 5.247, 4.251], [9.931, 6.091, 3.793], [6.436, 2.437, 5.768], [7.255, 7.452, 1.71], [6.555, 2.235, 9.419], [1.145, 4.826, 6.803]], "Zn": [[6.194, 9.395, 4.511], [1.132, 2.196, 4.438], [1.717, 1.841, 1.458], [2.064, 5.241, 2.112], [9.631, 2.45, 9.086], [3.9, 3.487, 4.24], [1.8, 7.403, 9.066], [3.484, 3.22, 10.189], [7.587, 10.384, 6.96], [0.911, 4.354, 10.153], [5.574, 10.106, 1.381], [1.59, 7.536, 5.338], [7.427, 4.974, 10.56], [6.411, 2.561, 2.257], [9.95, 7.813, 7.859]]}}, "run_times": ["melt and quench on the learned potential PET-MAD-S 1.6 (with VASP's single points, to correct its pressure), 6 runs (99 to 102 atoms): 2,466 to 4,026 s each on 16 vCPUs (AMD EPYC, Intel Xeon).", "r²SCAN+rVV10 relaxation in VASP, 6 runs (99 to 102 atoms): 679 to 1,659 s each on 16 vCPUs (AMD EPYC, Intel Xeon).", "r²SCAN response to a field in VASP, 4 runs (99 to 102 atoms): 2,464 to 3,273 s each on 16 vCPUs (AMD EPYC).", "r²SCAN+rVV10 force constants in VASP, 4 runs (99 to 102 atoms): 1,556 to 2,787 s each on 16 vCPUs (AMD EPYC, Intel Xeon).", "r²SCAN+rVV10 elastic constants in VASP, 6 runs (99 to 102 atoms): 2,462 to 3,860 s each on 16 vCPUs (AMD EPYC, Intel Xeon).", "HSE06 levels in VASP, 4 runs (99 to 102 atoms): 230 to 467 s each on 16 vCPUs (AMD EPYC, Intel Xeon).", "r²SCAN optical spectrum in VASP, 4 runs (99 to 102 atoms): 2,090 to 4,300 s each on 16 vCPUs (AMD EPYC, Intel Xeon).", "a step, with no result: 9,936 s on 16 vCPUs (AMD EPYC)."]}